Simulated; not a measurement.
{"formula": "LaPd3Ga", "space_group": "Imma", "property": "plasma frequency and Fermi velocity", "method": {"name": "r²SCAN", "program": "The DFT code and BoltzTraP2 26.3.1", "known_error": "In our tests on 28 metals, its plasma frequencies missed the measured ones by 13% in the median and were mostly too high, most of all in the magnets Fe and FeSn, at 1.7 and 2.6 times the measured."}, "notes": ["BoltzTraP2 interpolated the bands from 1245 irreducible k-points. The sums over the Fermi surface are at 300 K, without spin–orbit coupling. The plasma frequency is Drude's, unscreened. All electrons are taken to have one mean free path λ, which isn't calculated. Correlations that make electrons heavier are left out."], "structure": {"cell": {"a": 5.505, "b": 8.695, "c": 8.378}, "sites": [["La", "4e", 0, 0.25, 0.4645], ["Pd", "4e", 0, 0.25, 0.8479], ["Pd", "8g", 0.25, 0.0062, 0.25], ["Ga", "4a", 0, 0, 0]], "relaxed_in": "r²SCAN", "starting_structure": "a calculated one from the Alexandria database"}, "values": {"plasma_frequency_eV": 3.63, "rms_fermi_velocity_1e5_m_per_s": 4.85, "resistivity_times_mean_free_path_1e-16_ohm_m2": 19.0, "lowest_plasma_frequency_eV": 2.9, "highest_plasma_frequency_eV": 4.35, "resistivity_times_mean_free_path_along_best_axis_1e-16_ohm_m2": 13.2, "resistivity_times_mean_free_path_along_worst_axis_1e-16_ohm_m2": 29.1}, "ground_state": {"method": "r²SCAN", "program": "dft", "energy_above_hull_meV_per_atom": 83, "magnetic_order": "none"}, "notes_on_the_results": {"notes": ["The plasma frequency is 4.35 eV along c, 3.49 along b and 2.90 along a, with a root mean square of 3.63. On their own k-mesh, these sums have 0.43 states per eV and atom at the Fermi level.", "The resistivity times λ is 13.2 × 10⁻¹⁶ Ω m² along c, 20.8 along b and 29.1 along a, with a harmonic mean of 19.0."]}, "run_times": {"this_property": ["r²SCAN single point with band energies, 8 runs (10 atoms, 256 k-points): from 16 s (bands at 71 k-points) to 35 s (bands at 320 k-points) on 16 vCPUs, summing to 3.1 min.", "BoltzTraP2, band interpolation and Boltzmann transport, 4 runs (10 atoms, 5 bands): from 3 s (71 irreducible k-points) to 9 s (1,245 irreducible k-points) on 4 vCPUs (AMD EPYC), summing to 20 s.", "Together these used 51 vCPU-minutes."]}}